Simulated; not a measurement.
{"formula": "Ba12Ag6Al", "space_group": "Im-3", "property": "electric field gradients and quadrupole couplings", "method": {"name": "r²SCAN", "program": "dft", "known_error": "In our tests on 74 crystals, 83 quadrupole couplings of various elements lay typically 10% from the measured ones, and within 25% four times in five, though small ones can be far off."}, "notes": ["The gradients are for atoms at rest. Vzz is the tensor's principal value of largest size. A coupling is the size of eQVzz/h, for the isotope's tabulated quadrupole moment Q (Stone, IAEA, INDC(NDS)-0833, 2021)."], "caution": "Some of these results are doubtful; see the notes after them.", "structure": {"cell": {"a": 11.704}, "sites": [["Ba", "24g", 0, 0.1813, 0.2948], ["Ag", "12e", 0.1204, 0, 0.5], ["Al", "2a", 0, 0, 0]], "relaxed_in": "r²SCAN", "starting_structure": "a calculated one from the Alexandria database"}, "values": {"sites": {"Ba": {"Vzz_1e21_V_per_m2": -4.6, "asymmetry": 0.87, "Vzz_axis": "at 21° to its shortest bond (to Ag)", "isotope": "137Ba", "quadrupole_coupling_size_MHz": 26.3, "highest_NQR_line_MHz": 14.7}, "Ag": {"Vzz_1e21_V_per_m2": 7.55, "asymmetry": 0.29}, "Al": {"Vzz_1e21_V_per_m2": 0.0}}}, "ground_state": {"method": "r²SCAN", "program": "dft", "energy_above_hull_meV_per_atom": 35, "magnetic_order": "none"}, "notes_on_the_results": {"notes": ["At Ag, a coarser mesh of k-points may change the gradient by up to a quarter, or by 0.04 × 10²¹ V/m² where it is small.", "Where the asymmetry is near 1, Vzz's sign and axis say little."]}, "run_times": {"this_property": ["r²SCAN single point with electric field gradients, 2 runs (19 atoms): 10 s (256 k-points) and 21 s (5×5×5 k-mesh) on 16 vCPUs."]}}